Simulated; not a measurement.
{"reaction": "Si(nPr)(OMe)3 → SiH(nPr)(OMe)2 + HCHO", "what": "β-Hydride elimination from OMe in trimethoxy(propyl)silane, in the gas", "ligands": {"nPr": "propyl", "OMe": "methoxo"}, "about": "Each species is calculated as one uncharged molecule in vacuum, in its lowest form found, whatever its form in a real solid, liquid or vapour. Molecules are chosen to fill series, and some have never been made.", "series": ["β-Hydride elimination from OMe in Si(OMe)3Z, in the gas"], "method": {"program": "The DFT code, in Gaussian basis sets, with all electrons and scalar relativity (X2C).", "structures": "Shapes, conformers and spins were searched with the learned potential OrbMol-v2. The lowest few of each spin were then relaxed in PBE0-D3(BJ), which also gave the harmonic vibrations. That used x2c-TZVPPall on C and H, and the energies' basis on other atoms.", "energies": "Single points on those structures, each with a search for lower electronic states, in x2c-TZVPPall (quadruple zeta from K on) with added diffuse functions, and with no counterpoise correction. Open shells are unrestricted, and so is a singlet where that lowers it. Each species has the spin that is lowest in ωB97M-V, which is the main method. ωB97M(2) is a double hybrid.", "CCSD(T)": "On restricted Hartree–Fock orbitals, in x2c-TZVPPall, plus MP2's change on going to x2c-QZVPPall with added diffuse functions. Hf to Hg instead have cc-pwCVTZ-PP and cc-pwCVQZ-PP, with core potentials. The valence is correlated, with any shells just under it, and the rest is frozen. It isn't extrapolated to a complete basis.", "thermal_terms": "An ideal gas at 1 bar, of rigid rotors with PBE0-D3(BJ)'s unscaled harmonic vibrations. The entropy of modes under about 100 cm⁻¹ is damped by Grimme's formula. Only one conformer counts, so entropies and free energies of floppy molecules are rough. All the methods share these terms, and the spin–orbit shift.", "charges_and_bond_orders": "Intrinsic charges and spin populations come from the DFT code's own form of intrinsic atomic orbitals, and bond orders are Wiberg–Mayer indices in similar orbitals.", "spin_orbit_coupling": "Only degenerate radicals' first-order lowering is counted, from their PBE0 orbitals, or for a free atom from the DFT code's built-in PBE atom."}, "check_against_measurements": "This kind of step is unchecked, as the check had no such case. On 16 measured enthalpies of reductive elimination (of H2, CH4, SiH4 or a halogen, mostly from groups 13 and 14), ωB97M-V is off by a mean of 11 kJ/mol (3.7%), and passes the marks that were set beforehand.", "check_of_the_search": "Of 139 random reactions that were searched again, with 2.5 times the effort and other random starts, 0 of 263 species and 2 of 32 saddles came out over 4 kJ/mol lower. The largest fall in a barrier was 41 kJ/mol (13%). The reaction enthalpies moved by a mean of 0.1 kJ/mol (0.04%). That leaves out 1 whose repeat hadn't ended.", "products_less_reactants": {"enthalpy_at_298_K_kJ_per_mol": {"ωB97M-V": 206.4, "PBE0-D3(BJ)": 210.1, "r²SCAN-D4": 211.5, "ωB97M(2)": 202.4, "CCSD(T)": 204.1}, "agreement": "The 5 values agree on its sign. They span 9 kJ/mol, or 4% of ωB97M-V's.", "its_parts_kJ_per_mol": {"ωB97M-V electronic energy": 225.3, "spin–orbit shift": 0.0, "PBE0-D3(BJ) zero-point energy": -20.7, "heating to 298 K": 1.7}, "PBE0-D3(BJ)_entropy_at_298_K_J_per_mol_K": 158, "ωB97M-V_Gibbs_energy_at_1_bar_kJ_per_mol": {"298 K": 159, "500 K": 126, "700 K": 92}, "D3(BJ)_dispersion's_part_of_PBE0's_value_kJ_per_mol": 8.7}, "barrier": {"path": "One step, in the reactant's spin, in which a hydrogen moves from the ligand's β carbon to the centre, through a four-membered ring. No other mechanism was searched, and one may be faster.", "search": "It's the lowest found in 48 tries with the learned potential OrbMol-v2, refined in PBE0-D3(BJ). Only the potential's own saddle, which lies close by, was followed downhill to both sides.", "check_against_measurements": "This reaction counts as unchecked, as the check had too few cases like it. A check on 9 measured activation energies (of β-hydride elimination from alkyls of B, Al and Ga, and of the decay of SiH4, Si2H6 and GeH4) missed its marks, as only 5 gave a saddle in PBE0. With ωB97M-V added for such saddles, 9 of the same cases give one, and ωB97M-V is off by a mean of 10 kJ/mol (6.3%), and most on Si2H6, whose saddle lies under its products. Its changes between like molecules are 83% off, and too few are clear for a verdict.", "from_the_separate_reactants_to_the_saddle_without_tunnelling": {"enthalpy_at_298_K_kJ_per_mol": {"ωB97M-V": 300.8, "PBE0-D3(BJ)": 290.7, "r²SCAN-D4": 283.8, "ωB97M(2)": 304.2, "CCSD(T)": 308.7}, "agreement": "The 5 values agree on its sign. They span 25 kJ/mol, or 8% of ωB97M-V's.", "its_parts_kJ_per_mol": {"ωB97M-V electronic energy": 314.8, "spin–orbit shift": 0.0, "PBE0-D3(BJ) zero-point energy": -10.6, "heating to 298 K": -3.5}, "PBE0-D3(BJ)_entropy_at_298_K_J_per_mol_K": -28, "ωB97M-V_Gibbs_energy_at_1_bar_kJ_per_mol": {"298 K": 309, "500 K": 312, "700 K": 314}, "D3(BJ)_dispersion's_part_of_PBE0's_value_kJ_per_mol": -5.6}, "saddle_in_PBE0-D3(BJ)": {"imaginary_wavenumber_cm⁻¹": 405, "breaking": [{"bond": "C–H", "length_Å": 1.434, "order": 0.41}, {"bond": "Si–O", "length_Å": 2.266, "order": 0.18}], "forming": [{"bond": "Si–H", "length_Å": 1.61, "order": 0.4}], "moving_hydrogen's_intrinsic_charge_e": -0.07, "centre's_intrinsic_charge_e": 1.53, "atoms_Å": "Si 0.000 0.000 0.000; C 2.405 0.283 -2.362; C 2.269 -0.951 -1.486; C 1.741 -0.638 -0.088; H 1.443 0.782 -2.508; H 2.797 0.028 -3.348; H 3.083 1.011 -1.912; H 1.615 -1.687 -1.957; H 3.249 -1.429 -1.389; H 1.780 -1.534 0.536; H 2.359 0.124 0.395; C -0.927 2.274 1.136; O 0.131 1.383 0.884; H -0.550 3.086 1.760; H -1.747 1.781 1.672; H -1.324 2.691 0.207; C -1.365 -0.167 -2.408; O -0.946 0.480 -1.228; H -2.118 -0.926 -2.194; H -1.792 0.596 -3.060; H -0.532 -0.654 -2.917; C -1.174 -1.997 0.443; O -0.488 -2.125 -0.617; H -0.853 -0.776 1.124; H -0.933 -2.598 1.338; H -2.250 -1.750 0.383"}}, "rates": {"method": "Transition-state theory for this one path, with no tunnelling or recrossing. It's capped where the step or its reverse would outrun the collisions of hard spheres 5 Å across. It's the forward rate alone, in the high-pressure limit, so a small molecule at a reactor's pressure can be far slower, and a surface far faster. The rates aren't checked against measurements, and an error of 10 kJ/mol changes one 8-fold at 300 °C. The methods share their entropies, whose error can be tenfold too, and isn't in the spread.", "200 °C": {"log10_of_the_rate_per_s": {"ωB97M-V": -21.4, "PBE0-D3(BJ)": -20.3, "r²SCAN-D4": -19.5, "ωB97M(2)": -21.8, "CCSD(T)": -22.3}, "spread_across_methods_in_powers_of_ten": 2.8, "in_ωB97M-V": {"set_by": "the saddle", "ΔH_kJ_per_mol": 300, "log10_of_the_prefactor_of_exp(−ΔH/RT)_per_s": 11.7}}, "300 °C": {"log10_of_the_rate_per_s": {"ωB97M-V": -15.4, "PBE0-D3(BJ)": -14.5, "r²SCAN-D4": -13.9, "ωB97M(2)": -15.7, "CCSD(T)": -16.1}, "spread_across_methods_in_powers_of_ten": 2.3, "in_ωB97M-V": {"set_by": "the saddle", "ΔH_kJ_per_mol": 300, "log10_of_the_prefactor_of_exp(−ΔH/RT)_per_s": 11.9}}, "400 °C": {"log10_of_the_rate_per_s": {"ωB97M-V": -11.2, "PBE0-D3(BJ)": -10.4, "r²SCAN-D4": -9.9, "ωB97M(2)": -11.5, "CCSD(T)": -11.8}, "spread_across_methods_in_powers_of_ten": 1.9, "in_ωB97M-V": {"set_by": "the saddle", "ΔH_kJ_per_mol": 299, "log10_of_the_prefactor_of_exp(−ΔH/RT)_per_s": 12.0}}}, "species": [{"species": "Si(nPr)(OMe)3", "name": "trimethoxy(propyl)silane", "formula": "C6H16O3Si", "spin": "singlet", "starts_relaxed": {"by the learned potential": 40, "by DFT, until clearly higher": 3}, "in_PBE0-D3(BJ)": {"bonds_to_the_centre": [{"ligand": "nPr", "count": 1, "distances_Å": {"Si–C": 1.853}, "bond_order": 0.82, "relaxed_force_constant_N_per_m": 302, "ligand's_intrinsic_charge_e": -0.31}, {"ligand": "OMe", "count": 2, "distances_Å": {"Si–O": 1.631}, "bond_order": 0.78, "relaxed_force_constant_N_per_m": 480, "ligand's_intrinsic_charge_e": -0.46}, {"ligand": "OMe", "count": 1, "distances_Å": {"Si–O": 1.642}, "bond_order": 0.75, "relaxed_force_constant_N_per_m": 454, "ligand's_intrinsic_charge_e": -0.47}], "angles_degrees": {"C–Si–O": [107, 112, 113], "O–Si–O": [105, 108, 112]}, "centre's_charge_e": {"intrinsic": 1.69, "Bader": 3.17}, "dipole_moment_D": 0.99, "highest_filled_level_eV": -7.83, "orbital_gap_eV": 7.65, "zero_point_energy_kJ_per_mol": 585.2, "entropy_at_298_K_J_per_mol_K": 517, "strongest_harmonic_infrared_bands_[cm⁻¹,km/mol]": [[839, 123], [1147, 555], [1216, 248], [3017, 122], [3116, 145]], "atoms_Å": "Si 0.000 0.000 0.000; C 4.178 0.383 -0.481; C 2.714 0.771 -0.366; C 1.799 -0.428 -0.126; H 4.525 -0.109 0.431; H 4.814 1.254 -0.653; H 4.335 -0.314 -1.309; H 2.585 1.490 0.448; H 2.400 1.292 -1.276; H 1.918 -1.161 -0.934; H 2.101 -0.948 0.791; C -1.366 1.687 1.576; O -0.157 1.042 1.245; H -1.203 2.275 2.479; H -2.166 0.965 1.768; H -1.687 2.355 0.772; C -0.850 0.081 -2.552; O -0.588 0.735 -1.334; H -1.517 -0.774 -2.410; H -1.328 0.792 -3.227; H 0.074 -0.271 -3.024; C -0.758 -2.255 1.255; O -0.931 -1.337 0.202; H 0.168 -2.827 1.139; H -1.596 -2.953 1.243; H -0.737 -1.755 2.229"}}, {"species": "SiH(nPr)(OMe)2", "name": "dimethoxy(propyl)silane", "formula": "C5H14O2Si", "spin": "singlet", "starts_relaxed": {"by the learned potential": 32, "by DFT, until clearly higher": 3}, "in_PBE0-D3(BJ)": {"bonds_to_the_centre": [{"ligand": "H", "count": 1, "distances_Å": {"Si–H": 1.485}, "bond_order": 0.88, "relaxed_force_constant_N_per_m": 281, "ligand's_intrinsic_charge_e": -0.18}, {"ligand": "nPr", "count": 1, "distances_Å": {"Si–C": 1.858}, "bond_order": 0.86, "relaxed_force_constant_N_per_m": 297, "ligand's_intrinsic_charge_e": -0.29}, {"ligand": "OMe", "count": 2, "distances_Å": {"Si–O": 1.642}, "bond_order": 0.78, "relaxed_force_constant_N_per_m": 460, "ligand's_intrinsic_charge_e": -0.46}], "angles_degrees": {"C–Si–H": [114], "C–Si–O": [106, 112], "H–Si–O": [103, 110], "O–Si–O": [112]}, "centre's_charge_e": {"intrinsic": 1.39, "Bader": 3.03}, "dipole_moment_D": 0.81, "highest_filled_level_eV": -7.91, "orbital_gap_eV": 7.74, "zero_point_energy_kJ_per_mol": 494.4, "entropy_at_298_K_J_per_mol_K": 456, "strongest_harmonic_infrared_bands_[cm⁻¹,km/mol]": [[844, 153], [883, 172], [1143, 376], [1213, 141], [3117, 138]], "atoms_Å": "Si 0.000 0.000 0.000; H -0.900 0.538 -1.052; C -2.182 -3.252 1.579; C -1.841 -1.837 1.143; C -0.440 -1.720 0.546; H -1.478 -3.608 2.335; H -2.133 -3.943 0.734; H -3.187 -3.312 2.002; H -2.581 -1.493 0.413; H -1.935 -1.159 1.997; H 0.311 -2.058 1.269; H -0.338 -2.387 -0.317; C 2.193 1.025 -1.148; O 1.541 -0.079 -0.563; H 3.143 0.684 -1.561; H 2.393 1.807 -0.410; H 1.598 1.460 -1.959; C 0.515 0.949 2.456; O -0.144 1.094 1.219; H 0.148 0.076 3.006; H 1.597 0.847 2.329; H 0.319 1.839 3.056"}}, {"species": "HCHO", "name": "formaldehyde", "formula": "CH2O", "smiles": "C=O", "spin": "singlet"}], "run_times": ["search over shapes, conformers and spins, with the learned potential OrbMol-v2, 3 runs (4 to 26 atoms): 12 to 84 s each on 4 vCPUs (AMD EPYC, Intel Xeon).", "PBE0-D3(BJ) relaxations and vibrations, in the DFT code, 2 runs (22 to 26 atoms): 69 to 113 s each on 8 vCPUs (AMD EPYC).", "single points in four functionals, with PBE0's charges and bond orders, in the DFT code, 3 runs (22 to 26 atoms): 66 to 102 s each on 8 vCPUs (AMD EPYC).", "PBE0-D3(BJ) relaxations and vibrations, in the DFT code (4 atoms): 8 s on 4 vCPUs (AMD EPYC).", "single points in four functionals, with PBE0's charges and bond orders, in the DFT code (4 atoms): 11 s on 4 vCPUs (AMD EPYC).", "CCSD(T) in a triple-zeta basis, and MP2 in a quadruple-zeta one, in the DFT code (26 atoms): 24 s on one H200.", "CCSD(T) in a triple-zeta basis, and MP2 in a quadruple-zeta one, in the DFT code (22 atoms): 159 s on 32 vCPUs (AMD EPYC).", "CCSD(T) in a triple-zeta basis, and MP2 in a quadruple-zeta one, in the DFT code (4 atoms): 4 s on 4 vCPUs (AMD EPYC).", "search for the saddle point, with the learned potential OrbMol-v2 (26 atoms): 660 s on 4 vCPUs (AMD EPYC).", "PBE0-D3(BJ) saddle search and vibrations, in the DFT code (26 atoms): 94 s on 8 vCPUs (AMD EPYC).", "CCSD(T) in a triple-zeta basis, and MP2 in a quadruple-zeta one, in the DFT code (26 atoms): 27 s on one H100."]}